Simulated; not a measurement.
{"formula": "Sr2Rh4Sn3Sb", "space_group": "P-4m2", "property": "Mössbauer parameters", "of": {"nucleus": "119Sn"}, "method": {"name": "r²SCAN", "program": "dft", "known_error": "In our tests its isomer shifts missed 27 measured ones by 0.12 mm/s on average, and its splittings were typically a quarter off, and too large for tin(II)."}, "notes": ["The parameters are for atoms at rest. Velocities are for the γ ray of 23.87 keV. The splitting has the sign of eQVzz, for the excited level's tabulated quadrupole moment Q of −132 mb (Stone, IAEA, INDC(NDS)-0833, 2021). A site's number counts its element's sites in the structure's order.", "The isomer shift is against CaSnO₃ or SnO₂, from the density at the nucleus by a straight line that is fitted to the measured shifts of 27 sites. How well it ranks similar crystals hasn't been tested.", "Spin–orbit coupling is left out, which can move the gradients at and beside Sn and Sb. In our tests it moved some heavy elements' by next to nothing, and Bi's in Bi₂Se₃ by over half."], "values": {"sites": {"Sn1": {"isomer_shift_mm_per_s": 1.78, "quadrupole_splitting_mm_per_s": 0.96, "Vzz_1e21_V_per_m2": -11.6, "asymmetry": 0, "Vzz_axis": "along c"}, "Sn2": {"isomer_shift_mm_per_s": 1.73, "quadrupole_splitting_mm_per_s": 0.59, "Vzz_1e21_V_per_m2": -7.07, "asymmetry": 0.1, "Vzz_axis": "along c (towards a neighbouring Rh)"}}, "mean_isomer_shift_mm_per_s": 1.74}, "structure": {"cell": {"a": 4.571, "c": 10.619}, "sites": [["Sr", "2g", 0, 0.5, 0.2461], ["Rh", "1a", 0, 0, 0], ["Rh", "1b", 0.5, 0.5, 0], ["Rh", "2g", 0, 0.5, 0.6256], ["Sn", "1c", 0.5, 0.5, 0.5], ["Sn", "2g", 0, 0.5, 0.8747], ["Sb", "1d", 0, 0, 0.5]], "relaxed_in": "r²SCAN", "starting_structure": "a calculated one from the Alexandria database"}, "ground_state": {"method": "r²SCAN", "program": "dft", "energy_above_hull_meV_per_atom": 17, "magnetic_order": "none"}, "notes_on_the_results": {"notes": ["By Löwdin's projections, Sn1's valence shell holds 1.35 s and 2.63 p electrons, of which the p orbital along the axis of Vzz holds 1.00 electrons, and the two across it 0.81 each on average; Sn2's valence shell holds 1.32 s and 2.73 p electrons, of which the p orbital along the axis of Vzz holds 0.95 electrons, and the two across it 0.89 each on average. These counts move charge from anions to cations, so they compare only between sites with like neighbours, and to about 0.03 electron. In our tests an imbalance of under 0.2 electron followed the gradient poorly. In a few test crystals an s electron was worth about +3.6 mm/s of shift, and a p electron −0.4."]}, "run_times": {"this_property": ["r²SCAN single point with electric field gradients (10 atoms, 1,800 k-points): 31 s on 16 vCPUs (AMD EPYC).", "r²SCAN single point with electric field gradients (10 atoms, 784 k-points): 53 s on 4 vCPUs (AMD EPYC).", "r²SCAN single point (10 atoms, 384 k-points): 40 s on 4 vCPUs (AMD EPYC).", "Together these used 14 vCPU-minutes."]}}